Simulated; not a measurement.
{"formula": "CoRh4Ge2", "space_group": "R-3m", "property": "orbital make-up of the electronic states", "method": {"name": "r²SCAN, with Löwdin's projections of the states", "program": "our DFT code", "known_error": "In our tests on 61 crystals, our DFT code and VASP agreed within 0.05 eV on a centre and 1 point on a share nine times in ten, but another choice of orbitals often changes a share by 10 to 60% of itself, and typically moves a centre by 0.1 eV, or by 0.3 for an early metal's d and 0.7 for a metal's p."}, "notes": ["Our DFT code projects the states on free atoms' orbitals, made orthogonal by Löwdin's method, and our own script averages over energy, so counts and shares are approximate.", "A shell's centre is the mean energy of the middle 80% of its filled states, over all its element's atoms, and its marks are the means around their 10% and 90% points. Its count includes its share of the bonds, so a formally empty shell has one too.", "Energies are from the Fermi level, and states are counted down to −12 eV, or −17 for Ge 4s and Ge 4p. A shell may have gaps between its marks, so its centre is a mean and needn't be a level. Weight in a distant band can pull a mark far out, and the centre too.", "Densities of states are of both spins, and are converged to about 5%, except beside narrow peaks and in dips. Those at the Fermi level are averaged over about 0.1 eV, so beside a steep edge they take in its tail.", "The rest of the states lies in shells that aren't named, such as most elements' outer s, or in no orbital, as between the atoms. Most metals' empty p shells aren't projected on, so their neighbours' counts and shares take in part of that weight.", "The remaining notes are on the crystal's structure and ground state.", "r²SCAN puts the magnetic metals Cr, Fe and Co too low in energy beside many of their compounds, so one that has been made can seem unstable, most of all where that element is among its competing phases.", "r²SCAN can give a metal moments that are too large, or that the real one lacks, and can choose the wrong order."], "values": {"filled_shells": {"Co 3d": {"electrons_per_atom": 7.6, "centre_eV": -2.11, "lower_mark_eV": -4.6, "upper_mark_eV": -0.3}, "Rh 4d": {"electrons_per_atom": 8.4, "centre_eV": -2.61, "lower_mark_eV": -5.1, "upper_mark_eV": -0.8}, "Ge 4s": {"electrons_per_atom": 1.4, "centre_eV": -9.57, "lower_mark_eV": -10.6, "upper_mark_eV": -4.0}, "Ge 4p": {"electrons_per_atom": 2.7, "centre_eV": -4.31, "lower_mark_eV": -6.1, "upper_mark_eV": -1.5}}, "states_at_the_fermi_level_per_eV_per_atom": 0.35, "mean_states_per_eV_per_atom_in_ranges_from_the_fermi_level": {"−1.5 to 0 eV": 1.3, "−0.3 to 0 eV": 0.79, "0 to 0.3 eV": 0.27, "0 to 1.5 eV": 0.45}, "shares_at_the_fermi_level_percent": {"Rh 4d": 55, "Co 3d": 21, "Ge 4p": 13, "Ge 4s": 3, "the rest": 8}, "states_at_the_fermi_level_per_eV_per_atom_of_its_element": {"Co 3d": 0.51, "Rh 4d": 0.33, "Ge 4s": 0.037, "Ge 4p": 0.16}}, "structure": {"cell": {"a": 4.12, "c": 20.292}, "sites": [["Co", "3a", 0, 0, 0], ["Rh", "6c", 0, 0, 0.1253], ["Rh", "6c", 0, 0, 0.3751], ["Ge", "6c", 0, 0, 0.2473]], "relaxed_in": "r²SCAN", "starting_structure": "a calculated one from the Alexandria database"}, "ground_state": {"method": "r²SCAN", "program": "our DFT code", "energy_above_hull_meV_per_atom": 39, "magnetic_order": "antiferromagnetic"}, "notes_on_the_results": {"notes": ["Within 1.5 eV of the Fermi level the density of states, per eV and atom and averaged over about 0.1 eV, is highest (2.12) at −1.35 eV. It stays above half of that from −2.58 to −1.07 eV, which reaches beyond those 1.5 eV. Within 1.5 eV of the Fermi level it is lowest (0.27) at +0.20 eV."]}, "run_times": {"this_property": ["Our DFT code, r²SCAN single point with density of states (14 atoms, 10×10×10 k-mesh, 19×19×19 k-mesh for the density of states, spin-polarised): 5.4 min on 16 vCPUs (Intel Xeon)."]}}